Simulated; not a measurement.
{"formula": "Sr2AmOsO6", "space_group": "P2_1/c", "property": "plasma frequency and Fermi velocity", "method": {"name": "r²SCAN", "program": "The DFT code and BoltzTraP2 26.3.1", "known_error": "In our tests on 28 metals, its plasma frequencies missed the measured ones by 13% in the median and were mostly too high, most of all in the magnets Fe and FeSn, at 1.7 and 2.6 times the measured."}, "notes": ["BoltzTraP2 interpolated the bands from 534 irreducible k-points. The sums over the Fermi surface are at 300 K, without spin–orbit coupling. The plasma frequency is Drude's, unscreened. All electrons are taken to have one mean free path λ, which isn't calculated. Correlations that make electrons heavier are left out.", "In reality an actinide's 5f bands are much changed by spin–orbit coupling and by correlation, which are left out, so these figures are only a rough guide wherever those bands reach the Fermi level.", "These are the figures of the magnetic order that is given, and can change much with that order.", "The remaining notes are on the crystal's structure and ground state.", "Nearly all the compounds of Am from which the hull is built are copies of like elements' compounds, so a missing competing phase is likelier than usual.", "A partly filled 5f shell has several states in r²SCAN, and a calculation can end in one that is up to 0.1 eV per atom above the lowest, with another gap and another ranking of the magnetic orders. In our tests against measurement, r²SCAN bound trivalent americium too weakly, by about 0.8 eV for each Am atom, and tetravalent by 0.4. So it can make americium divalent where it really isn't.", "The ground state's moments on americium are the spins alone, without the orbital moments that spin–orbit coupling brings. In trivalent americium, the usual kind, the orbital moment cancels the spin, so americium may really have no moment.", "r²SCAN puts the filled 5f levels of americium too high and the empty ones too low, which can close a gap, and then makes its magnetic order unreliable.", "Without a U, r²SCAN can turn an insulating oxide or halide with moments into a metal.", "The magnetic orders were compared without spin–orbit coupling, which is strong on Os, and can change which is lowest.", "r²SCAN can give a metal moments that are too large, or that the real one lacks, and can choose the wrong order."], "caution": "Some of these results are doubtful; see the notes after them.", "structure": {"cell": {"a": 5.832, "b": 5.923, "c": 10.005, "beta": 124.72}, "sites": [["Sr", "4e", 0.2627, 0.0411, 0.7512], ["Am", "2a", 0, 0, 0], ["Os", "2d", 0.5, 0, 0.5], ["O", "4e", 0.1853, 0.0265, 0.2674], ["O", "4e", 0.2734, 0.6944, 0.0422], ["O", "4e", 0.3564, 0.2295, 0.0475]], "relaxed_in": "r²SCAN", "starting_structure": "a guess, made by putting other elements into another crystal's structure, with its cell estimated from like compounds, by learned potentials and a fit to DFT's volumes"}, "values": {"plasma_frequency_eV": 0.14, "rms_fermi_velocity_1e5_m_per_s": 0.97, "resistivity_times_mean_free_path_1e-16_ohm_m2": null, "lowest_plasma_frequency_eV": 0.11, "highest_plasma_frequency_eV": 0.16, "resistivity_times_mean_free_path_along_best_axis_1e-16_ohm_m2": null, "resistivity_times_mean_free_path_along_worst_axis_1e-16_ohm_m2": null, "spin_polarisation_of_current_percent": 100}, "ground_state": {"method": "r²SCAN", "program": "dft", "energy_above_hull_meV_per_atom": 4, "magnetic_order": "ferrimagnetic", "kind_of_order_is_decided_in_this_method": false}, "notes_on_the_results": {"notes": ["The plasma frequency is 0.16 eV along b, 0.15 at 6° from a and 0.11 at 6° from the normal to the ab plane, with a root mean square of 0.14.", "The resistivity times λ is 2000 × 10⁻¹⁶ Ω m² along b, 2500 at 2° from a and 3500 at 2° from the normal to the ab plane, with a harmonic mean of 2500. A product of over 999 isn't given as a value, since it is only rough, and the k-mesh's noise can make it far too low.", "The mean plasma frequency is 0.14 eV for the majority spin and 0.00 eV for the minority spin, which add in squares. In these sums the two spins have 0.01 and 0.00 states per eV and atom. With one relaxation time, the current's spin polarisation is 100%, in favour of the majority spin.", "A plasma frequency under 0.2 eV may be mostly the k-mesh's noise.", "In this method it has few carriers, whose number rests on a slight overlap of the bands, so these figures are only rough.", "The remaining notes are on the crystal's structure and ground state.", "The magnetic order is undecided, since the lowest states are too close to rank with confidence.", "The gap depends on the order: in r²SCAN and on the same k-points, another state, with opposed spins and no net moment, has a gap of 0.25 eV.", "Spin–orbit coupling takes the ground state's density of states at the Fermi level from 0.03 to 0.18 per eV per atom."]}, "run_times": {"this_property": ["r²SCAN single point with band energies, 5 runs (20 atoms, 384 k-points, spin-polarised): from 2.1 min (bands at 217 k-points) to 8.9 min (bands at 320 k-points) on 16 vCPUs, summing to 20 min.", "BoltzTraP2, band interpolation and Boltzmann transport, 3 runs (20 atoms, 8 bands): from 4 s (84 irreducible k-points) to 5 s (534 irreducible k-points) on 4 vCPUs (AMD EPYC), summing to 13 s.", "Together these used 5.3 vCPU-hours."]}}